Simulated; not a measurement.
{"title": "On amorphous HfOF₂, one Hf atom takes 1 I in exchange for the surface's halide", "sort": "ligand exchange", "process": "A model of a step in thermal atomic layer etching. Materials and reagents are varied systematically, so this pair needn't be a known or workable etch.", "surface": "amorphous HfOF₂. The reacting atom is one of the top Hf atoms, chosen for its bonds to F. As prepared it has 6 F as neighbours, of which 1 F is terminal. But the starting surface here is a rebuilt form that a search found, 0.24 eV below the prepared one in r²SCAN+rVV10, in which the Hf atom has moved 2.1 Å and has 6 F and 1 O as neighbours.", "notation": "Each energy is that of its equation's right side less the left, so it's negative where energy is released. What isn't in square brackets is a gas.", "series": [{"series": "On fluorides and fluorinated surfaces, a metal atom takes 1 I in exchange for the surface's halide", "what_changes": "the surface", "here": "amorphous HfOF₂"}, {"series": "On amorphous HfOF₂, one Hf atom takes 1 of an anionic ligand in exchange for the surface's halide", "what_changes": "the ligand", "here": "I"}, {"series": "On amorphous HfOF₂, one Hf atom takes one I after another", "what_changes": "their number", "here": 1}], "method": {"slab": "The slab is the lowest of 16 melts that were quenched within about 25 ps by the learned potential PET-MAD with D3(BJ). Both its sides were relaxed in r²SCAN+rVV10 before its lowest atoms were held. For this record DFT relaxed all but the 36 held atoms of the slab's 104 (Hf₂₆O₂₆F₅₂), in a periodic cell of 11.80 by 11.80 Å at 90° (1.39 nm²) that is 32.5 Å high.", "dft": "Plane-wave PAW DFT in our DFT code, with a cutoff of 570 eV (around which the plane waves fade out), the Γ point alone, Gaussian smearing of 0.02 eV and a dipole correction. Each gas is one molecule in a box, at the same cutoff. Structures were converged on r²SCAN+rVV10's own forces, to 0.03 eV/Å unless a doubt says otherwise, by our optimiser, in which a learned potential only chooses the next point. Each energy is then a single point with a search for lower electronic states, magnetic ones included. The values in HSE06-D3(BJ), rev-vdW-DF2, RPBE and ωB97M-V are such single points on r²SCAN+rVV10's structures, and not those methods' own minima or saddles. RPBE has no dispersion term, so can put a state that dispersion binds, as it does a large adsorbed molecule, far too high.", "search": "Each changed surface was searched with the potential PET-MAD-S 1.6, learned from r²SCAN without spin, with D3(BJ) added, in 144 to 624 relaxations from random starts, short hot dynamics, ligands placed anew and hops of anions. Only forms in which every ligand is whole and bonded to the reacting atom, and no other metal atom has moved by over 1.6 Å, were counted. Those counts include a deeper search, from new starts and with more moves of anions, for the surface without its Hf atom and 4 F. The vacancy was also searched without the limit on moves, which gained 0.1 eV at most. More starts were then made from these states' forms and their relatives' (with other ligands, or more or fewer, on this slab or a like one), and most were first relaxed and ranked with a second learned potential. Such a start led DFT to the given form of [the starting surface] and [the surface with 1 I on its Hf atom and 1 F fewer]. This record's counts and times leave out that ranking, and the starts that weren't kept. Molecules' shapes and spins were searched with the learned potential OrbMol-v2. DFT relaxed the lowest one or few of each, and its own lowest is given. A lower form may exist."}, "known_errors": ["This sort missed our check against the temperatures at which chlorosilanes and TiCl₄ begin to etch fluoride powders, which tests only an order. Over 17 cases, the energy of an atom's whole removal from one flat face in r²SCAN+rVV10 put 28 of 38 like pairs (74%) in the measured order, where the mark was 75% and chance gives 50%. Those cases rest on seven slabs, and no other ligand or sort of surface was tested.", "A search with twice the effort and another seed led DFT to a form of one of the changed surfaces over 0.1 eV lower in 11 of 46 repeated cases (by up to 1.33 eV). Those repeats were made without any deeper search. On halides, slabs with 1.5 to 2.1 times the atoms changed 12 cases' energies by 0.076 eV on average (2.1% of their mean size), and by at most 0.22. VASP, on the same structures and where it found the same total moments, changed 26 cases' energies by 0.035 eV on average (1.3% of their mean size), and by at most 0.18. A finer k-mesh changed 24 cases' energies by 0.007 eV on average (0.2% of their mean size), and by at most 0.08.", "With two or more ligands on the atom, one search alone can miss a far lower form. ", "Molecules and crystals passed our check of the changes between like cases, against measured or tabulated enthalpies, which include the vibrations that these energies lack. r²SCAN+rVV10's mean errors, with their shares of the enthalpies' mean size, were 0.17 eV (5%) for 19 sublimations of halides, 0.10 eV (9%) for 13 gaseous dimers and adducts, 0.31 eV (33%) for 9 gas reactions that each exchange two to four F for Cl (half of it from InF₃ alone) and 0.33 eV (35%) for 4 reactions that form gaseous acetylacetonates. In the first two groups its values mostly lie above the enthalpies. On r²SCAN+rVV10's structures the four shares were 4, 8, 50 and 52% in HSE06-D3(BJ); 11, 10, 39 and 46% in rev-vdW-DF2; 43, 42, 41 and 53% in RPBE; 4, 5, 35 and 24% in ωB97M-V.", "Energies are electronic ones, extrapolated to no smearing, with no zero-point, thermal or entropy terms and no spin–orbit coupling. They hold for this slab and coverage, and the slab's size wasn't varied for this case.", "These are differences between minima. No barrier was calculated, nor any decomposition of the ligands, and each gas is the one written molecule, though some would condense or form larger ones."], "doubts": ["An amorphous surface has many unlike sites, and this is one site of one small model."], "values": [{"quantity": "energy to take up the last ligand from its acid", "definition": "[the starting surface] + HI → [the surface with 1 I on its Hf atom and 1 F fewer] + HF", "eV": {"r²SCAN+rVV10": 0.4, "rev-vdW-DF2": 0.43, "RPBE": 0.49, "ωB97M-V": 0.39}}, {"quantity": "energy for the atom to leave with its ligands", "definition": "[the surface with 1 I on its Hf atom and 1 F fewer] → [the surface without its Hf atom and 4 F] + HfF₃I", "eV": {"r²SCAN+rVV10": 3.1, "HSE06-D3(BJ)": 2.65, "rev-vdW-DF2": 2.18, "RPBE": 0.07, "ωB97M-V": 3.21}, "agreement": "The 4 methods with dispersion agree on the sign, and span 1.03 eV, or 33% of r²SCAN+rVV10's value. RPBE, without dispersion, has the same sign as r²SCAN+rVV10."}, {"quantity": "energy for the atom to leave as its plain halide", "definition": "[the starting surface] → [the surface without its Hf atom and 4 F] + HfF₄", "eV": {"r²SCAN+rVV10": 3.19, "HSE06-D3(BJ)": 2.64, "rev-vdW-DF2": 2.25, "ωB97M-V": 3.29}}, {"quantity": "energy of the whole removal from this site", "definition": "[the starting surface] + HI → [the surface without its Hf atom and 4 F] + HfF₃I + HF", "eV": {"r²SCAN+rVV10": 3.5, "HSE06-D3(BJ)": 2.87, "rev-vdW-DF2": 2.61, "ωB97M-V": 3.6}}, {"quantity": "energy to take up the last ligand from another reagent", "definition": "[the starting surface] + SiI₄ → [the surface with 1 I on its Hf atom and 1 F fewer] + SiFI₃", "eV": {"r²SCAN+rVV10": -0.17, "HSE06-D3(BJ)": -0.15, "rev-vdW-DF2": -0.07, "RPBE": 0.01, "ωB97M-V": -0.18}, "agreement": "The 4 methods with dispersion agree on the sign, and span 0.11 eV, or 65% of r²SCAN+rVV10's value."}, {"quantity": "energy of the whole removal from this site by that reagent", "definition": "[the starting surface] + SiI₄ → [the surface without its Hf atom and 4 F] + HfF₃I + SiFI₃", "eV": {"r²SCAN+rVV10": 2.93, "HSE06-D3(BJ)": 2.49, "rev-vdW-DF2": 2.11, "RPBE": 0.08, "ωB97M-V": 3.03}, "agreement": "The 4 methods with dispersion agree on the sign, and span 0.92 eV, or 31% of r²SCAN+rVV10's value. RPBE, without dispersion, has the same sign as r²SCAN+rVV10."}], "states": {"about": "All of these are r²SCAN+rVV10's, unless a key names another method. An atom's number is its place in the cell, and a bonded neighbour is any atom within about 1.3 times the sum of the covalent radii. A slab's gap and edges are those of the whole thin slab at its k-points, surface states and underside included, so they aren't the material's own. Where a molecule has no bound empty level, its LUMO is a state of its box. The dipole is the whole cell's, and is positive where its positive end is on top. Numbers differ from state to state. Positions are those of the reacting atom, its ligands and their bonded neighbours, or of the atoms around a vacancy, with the vacuum along +z.", "each": [{"state": "the starting surface", "formula": "Hf₂₆O₂₆F₅₂", "other_starts_relaxed_by_dft_lie_higher_by_eV": [0.24], "bonded_neighbours_Å": {"Hf59": "F48 1.88, F13 2.02, F25 2.12, F28 2.12, F46 2.13, F42 2.18, O89 2.20"}, "bonds_that_tie_it_to_the_surface_Å": {"Hf59": [2.02, 2.12, 2.12, 2.13, 2.18, 2.2]}, "bader_charges_e": {"Hf59": 2.86}, "gap_eV": {"r²SCAN+rVV10": 4.99, "HSE06-D3(BJ)": 6.2}, "band_edges_from_the_vacuum_eV": {"r²SCAN+rVV10": {"highest_filled": -8.75, "lowest_empty": -3.75}, "HSE06-D3(BJ)": {"highest_filled": -9.54, "lowest_empty": -3.34}}, "dipole_e_Å": -0.16, "positions_Å": "F13 4.50 -0.51 15.27; F25 7.27 -3.07 15.65; F28 6.74 0.88 15.06; F42 4.94 -2.58 16.37; F46 8.11 -1.32 14.35; F48 6.92 -0.79 17.37; Hf59 6.40 -1.14 15.60; O89 5.67 -2.30 13.86"}, {"state": "the surface with 1 I on its Hf atom and 1 F fewer", "formula": "Hf₂₆O₂₆IF₅₁", "other_starts_relaxed_by_dft_lie_higher_by_eV": [0.27, 0.37, 0.38, 0.7], "bonded_neighbours_Å": {"Hf58": "F13 2.02, F25 2.12, F28 2.12, F45 2.13, F47 2.18, O88 2.18, I104 2.70"}, "bonds_that_tie_it_to_the_surface_Å": {"Hf58": [2.02, 2.12, 2.12, 2.13, 2.18, 2.18]}, "ligands'_bonds_to_metal_atoms_Å": ["I: I104–Hf58 2.70"], "rise_from_its_starting_place_Å": 0.02, "bader_charges_e": {"Hf58": 2.7, "I104": -0.52}, "gap_eV": {"r²SCAN+rVV10": 3.65, "HSE06-D3(BJ)": 4.49}, "band_edges_from_the_vacuum_eV": {"r²SCAN+rVV10": {"highest_filled": -7.38, "lowest_empty": -3.73}, "HSE06-D3(BJ)": {"highest_filled": -7.81, "lowest_empty": -3.32}}, "dipole_e_Å": -0.14, "positions_Å": "F13 4.52 -0.52 15.29; F25 7.25 -3.11 15.63; F28 6.73 0.84 15.03; F45 8.12 -1.34 14.36; F47 4.94 -2.60 16.37; Hf58 6.40 -1.17 15.61; O88 5.68 -2.27 13.88; I104 7.27 -0.61 18.11"}, {"state": "HI", "formula": "HI", "bonded_neighbours_Å": {"H1": "I2 1.61"}, "bader_charges_e": {"H1": -0.06, "I2": 0.06}}, {"state": "HF", "formula": "HF", "bonded_neighbours_Å": {"H1": "F2 0.92"}, "bader_charges_e": {"H1": 0.72, "F2": -0.72}}, {"state": "the surface without its Hf atom and 4 F", "formula": "Hf₂₅O₂₆F₄₈", "other_starts_relaxed_by_dft_lie_higher_by_eV": [0.02, 0.18, 0.25, 0.31], "bonded_neighbours_Å": {"O84": "Hf52 2.00, Hf49 2.10, Hf50 2.25", "F23": "Hf49 1.91", "Hf52": "F45 1.90, F11 2.25, O84 2.00, O91 2.01, O81 2.18, O86 2.30", "F26": "Hf61 1.88", "Hf49": "F23 1.91, F5 2.12, O99 2.01, O85 2.07, O84 2.10, O98 2.19", "Hf61": "F26 1.88, F47 2.04, F34 2.06, F6 2.07, F33 2.09, F9 2.13, F17 2.20", "F44": "Hf70 1.89", "Hf54": "O81 2.01, O96 2.01, O99 2.02, O94 2.08, F24 2.04, F36 2.16"}, "gap_eV": {"r²SCAN+rVV10": 5.14, "HSE06-D3(BJ)": 6.32}, "dipole_e_Å": -0.27, "positions_Å": "F23 4.69 -2.60 16.43; F26 7.35 1.70 15.04; F44 -0.54 -2.48 16.90; Hf49 3.75 -2.59 14.77; Hf52 7.45 -3.10 13.52; Hf54 4.78 -5.40 12.50; Hf61 6.44 1.83 13.40; O84 5.61 -2.37 13.82"}, {"state": "HfF₃I", "formula": "HfIF₃", "bonded_neighbours_Å": {"Hf1": "F4 1.88, F3 1.88, F2 1.88, I5 2.69"}, "bader_charges_e": {"Hf1": 2.61, "F2": -0.68, "F3": -0.68, "F4": -0.68, "I5": -0.56}, "homo_lumo_gap_eV": {"r²SCAN+rVV10": 5.5, "HSE06-D3(BJ)": 6.26}, "positions_Å": "Hf1 8.30 8.23 7.93; F2 8.43 9.49 6.55; F3 8.21 6.52 7.17; F4 9.86 8.33 8.98; I5 6.12 8.70 9.44"}, {"state": "HfF₄", "formula": "HfF₄", "bonded_neighbours_Å": {"Hf1": "F5 1.89, F2 1.89, F4 1.89, F3 1.89"}, "bader_charges_e": {"Hf1": 2.78, "F5": -0.69}}, {"state": "SiI₄", "formula": "SiI₄", "bonded_neighbours_Å": {"Si1": "I5 2.44, I3 2.44, I2 2.44, I4 2.44"}, "bader_charges_e": {"Si1": 2.04, "I5": -0.51}}, {"state": "SiFI₃", "formula": "SiI₃F", "bonded_neighbours_Å": {"Si1": "F2 1.58, I5 2.42, I3 2.42, I4 2.42"}, "bader_charges_e": {"Si1": 2.5, "F2": -0.87, "I5": -0.54}}]}, "run_times": ["r²SCAN+rVV10 relaxation in our DFT code, with the learned potential PET-MAD choosing the steps, 19 runs (99 to 104 atoms): 48 to 323 s each on 16 vCPUs (AMD EPYC, AMD EPYC 9755, Intel Xeon, Intel Xeon 6975P-C).", "r²SCAN+rVV10 single point in our DFT code, with a search for lower electronic states, 19 runs (99 to 104 atoms): 113 to 420 s each on 16 vCPUs (AMD EPYC, AMD EPYC 9755, Intel Xeon, Intel Xeon 6975P-C).", "search for low forms with the learned potential PET-MAD and D3(BJ), 5 runs (99 to 104 atoms): 1,675 to 4,129 s each on 16 vCPUs (AMD EPYC).", "search for low forms with the learned potential PET-MAD and D3(BJ) (104 atoms): 1,740 s on 32 vCPUs (AMD EPYC).", "rev-vdW-DF2 single point in our DFT code, with a search for lower electronic states, 4 runs (99 to 104 atoms): 53 to 145 s each on 16 vCPUs (AMD EPYC, AMD EPYC 9755).", "RPBE single point in our DFT code, with a search for lower electronic states, 4 runs (99 to 104 atoms): 50 to 140 s each on 16 vCPUs (AMD EPYC, AMD EPYC 9755, Intel Xeon).", "HSE06-D3(BJ) single point in our DFT code, with a search for lower electronic states, 2 runs (104 atoms): 24 s each on one H100.", "ωB97M-V single point in our DFT code, with a search for lower electronic states, 2 runs (104 atoms): 55 to 59 s each on one H100.", "search for a molecule's low forms with the learned potential OrbMol-v2, 6 runs (2 to 5 atoms): 9 to 22 s each on 8 vCPUs (AMD EPYC, Intel Xeon).", "r²SCAN+rVV10 relaxation of a molecule in our DFT code, with the learned potential OrbMol-v2 choosing the steps, 6 runs (2 to 5 atoms): 12 to 32 s each on 16 vCPUs (AMD EPYC).", "r²SCAN+rVV10 single point of a molecule in our DFT code, with a search for lower electronic states, 6 runs (2 to 5 atoms): 32 to 70 s each on 8 vCPUs (AMD EPYC).", "rev-vdW-DF2 single point of a molecule in our DFT code, with a search for lower electronic states, 6 runs (2 to 5 atoms): 18 to 51 s each on 8 vCPUs (AMD EPYC).", "RPBE single point of a molecule in our DFT code, with a search for lower electronic states, 6 runs (2 to 5 atoms): 9 to 20 s each on 8 vCPUs (AMD EPYC).", "HSE06-D3(BJ) single point of a molecule in our DFT code, with a search for lower electronic states, 2 runs (2 atoms): 19 to 23 s each on 8 vCPUs (AMD EPYC).", "ωB97M-V single point of a molecule in our DFT code, with a search for lower electronic states, 2 runs (2 atoms): 66 to 90 s each on 8 vCPUs (AMD EPYC).", "HSE06-D3(BJ) single point in our DFT code, with a search for lower electronic states, 2 runs (99 atoms): 599 to 848 s each on 16 vCPUs (AMD EPYC, Intel Xeon).", "ωB97M-V single point in our DFT code, with a search for lower electronic states, 2 runs (99 atoms): 1,665 to 1,842 s each on 16 vCPUs (AMD EPYC).", "HSE06-D3(BJ) single point of a molecule in our DFT code, with a search for lower electronic states, 4 runs (5 atoms): 11 to 17 s each on one H200.", "ωB97M-V single point of a molecule in our DFT code, with a search for lower electronic states, 3 runs (5 atoms): 18 to 20 s each on one H200.", "ωB97M-V single point of a molecule in our DFT code, with a search for lower electronic states (5 atoms): 17 s on one H100."]}